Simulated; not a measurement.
{"formula": "CsTa3O6(SeO3)2", "space_group": "P-3m1", "property": "point defect", "of": {"defect": "F on O's site", "site": ["O", "6i", 0.1658, 0.8342, 0.3918]}, "method": {"name": "HSE06 supercell at one k-point, with the atoms held where r²SCAN left them after a search in PBEsol, and corrected for its size", "program": "VASP 6.6.1, with our DFT code for the band gap and the permittivities, and pydefect 0.10.1 for the correction"}, "notes": ["Charges from +1 to −1 were calculated, in a supercell of 54 atoms whose images lie 9.6 Å apart. There, at one mean-value k-point, away from Γ, VASP relaxed eleven defect structures with PBEsol, and then, with r²SCAN, the best at each charge that the defect held. A relaxation stops, often at its first step in the second functional, once it is predicted to gain under 4 meV more in the first or 8 meV in the second, and that gain is counted. One that runs out of steps may have up to 50 meV left. The size correction (after Kumagai and Oba) uses a static permittivity of 8 to 61 by axis. Of two sites it is on the one that is lowest at a charge of +1, by 0.78 eV in PBEsol. Its other charges were started only there, and on another site its levels may differ.", "Only the nearest neighbours are listed, so longer bonds may be left out.", "A shallow level's depth isn't the hybrid's own, since the model takes its mass and permittivity from the study in r²SCAN. In such a compound of Ta, HSE06's gap may be too wide as well as too narrow, and the levels' depths err with it.", "The remaining notes are on the crystal's structure and ground state.", "In a wide-gap oxide of Ti, V, Nb, Ta, Mo or W, the gap in r²SCAN is typically 0 to 15% below the measured edge of absorption, by our tests."], "caution": "Some of these results are doubtful; see the notes after them.", "structure": {"cell": {"a": 5.549, "c": 10.662}, "sites": [["Cs", "1a", 0, 0, 0], ["Ta", "1b", 0, 0, 0.5], ["Ta", "2d", "1/3", "2/3", 0.3016], ["Se", "2d", "1/3", "2/3", 0.7501], ["O", "6i", 0.1658, 0.8342, 0.3918], ["O", "6i", 0.4925, 0.5075, 0.8233]], "relaxed_in": "r²SCAN", "starting_structure": "a measured one from the Crystallography Open Database"}, "values": {"host_band_gap_eV": 4.14, "stable_charges": [1, 0], "transition_levels": [{"charges": "+1/0", "above_valence_band_eV": 4.13, "below_conduction_band_eV": 0.01, "kind": "shallow donor"}]}, "ground_state": {"method": "r²SCAN", "program": "our DFT code", "energy_above_hull_meV_per_atom": 0, "magnetic_order": "none"}, "notes_on_the_results": {"notes": ["VASP then ran HSE06 on two of the defect's structures and on the perfect cell, with the atoms held. Those are the states that were stable in r²SCAN or might become so, and the hybrid hasn't tested any other charge. The valence-band top is the perfect cell's highest level, moved by r²SCAN's step from its k-point to the true top, and the gap of 4.1 eV is HSE06's by our DFT code. These values leave out spin–orbit coupling, which narrows the ground state's gap by 0.08 eV.", "As the Fermi level rises through the gap, the defect's charge goes from +1 to 0. (+1/0) is shallow: no deeper state of its electron was found, and a hydrogen-like model with a calculated band mass of 0.94 free-electron masses binds it by roughly 0.013 eV. No negative state was found to be stable in the gap.", "Counting from the valence-band top, the study from r²SCAN's energies, in the same gap, has (+1/0) shallow, about 0.013 eV from the conduction-band bottom by a hydrogen-like model.", "At a charge of +1, it has 2 Ta at 2.06 to 2.13 Å, where O had 2 Ta at 1.88 to 1.97 Å.", "In HSE06 some of the charge is in a band at a charge of 0, so that state is left out.", "At a charge of −1 the extra electrons spread widely from each of the search's usual starting structures that settled in PBEsol, whose conduction band lies too low. A DX centre isn't ruled out.", "These further numbers aren't settled. A state at a charge of 0 isn't counted, since some of the charge is in a band. If it is counted, then by HSE06's own states, at +1 and 0, (+1/0) lies 0.02 eV below the conduction-band bottom. The energy of so spread an electron depends on the cell. At its one k-point, the perfect crystal's lowest empty level lies 0.10 eV above the conduction-band bottom, and the electron gains up to 0.15 eV by exchange with itself."], "on_the_method": {"known_error": "Twenty donors' levels were 0.13 eV from measured ones on average, but the eight deeper than 0.1 eV were 0.3 off and the worst 1.2."}}, "run_times": {"this_property": ["Our DFT code, r²SCAN single point (18 atoms, 48 k-points): 10 s on 4 vCPUs (Intel Xeon).", "Our DFT code, HSE06 single point with band energies (18 atoms, 36 k-points, bands at 1 k-point): 47 s on 16 vCPUs (AMD EPYC).", "Our DFT code, r²SCAN single point with band energies (18 atoms, 81 k-points, bands at 4 k-points): 12 s on 4 vCPUs (Intel Xeon).", "Our DFT code, r²SCAN DFPT Γ-point phonons, permittivity and Born charges with their ground state (18 atoms, 48 k-points, further k-points of its own for the field's response): 40 s on 16 vCPUs (AMD EPYC).", "pydefect, finite-size charge corrections, 13 runs: 2 to 3 s each on 4 vCPUs (AMD EPYC), summing to 30 s.", "Its runs, timed or not, include those on the perfect crystal, and the semilocal search for the defect's structures."]}}